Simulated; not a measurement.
{"formula": "Ru2Ge3", "space_group": "Pbcn", "property": "pair of antisites", "of": {"defect": "Ge and Ru on each other's sites", "charge": 0}, "method": {"name": "r²SCAN supercell, relaxed in a fixed cell", "program": "dft", "known_error": "It wasn't checked against measurement; in seven tests a larger cell changed it by up to 0.34 eV, and may change it by more where the two atoms aren't neighbours or leave their sites."}, "notes": ["Two nearby atoms of unlike elements, from among Ge and Ru, were exchanged in a supercell of 80 atoms that repeats every 10.9 Å, and all atoms were relaxed in the fixed cell.", "Only the neutral defect was calculated, though in a crystal with a gap a charged one may cost less.", "An element's sites are numbered in the order in which the structure lists them.", "The remaining notes are on the crystal's structure and ground state.", "In an intermetallic compound, boride, carbide or silicide of a transition metal, the gap in r²SCAN can be too wide as well as too narrow."], "structure": {"cell": {"a": 11.462, "b": 9.248, "c": 5.726}, "sites": [["Ru", "4c", 0, 0.0434, 0.25], ["Ru", "4c", 0, 0.5741, 0.25], ["Ru", "8d", 0.2462, 0.1877, 0.2414], ["Ge", "8d", 0.074, 0.2158, 0.9591], ["Ge", "8d", 0.1344, 0.3989, 0.4025], ["Ge", "8d", 0.1749, 0.0666, 0.5878]], "relaxed_in": "r²SCAN", "starting_structure": "a calculated one from the Materials Project"}, "values": {"energy_to_exchange_two_nearby_atoms_eV": 4.56}, "ground_state": {"method": "r²SCAN", "program": "dft", "energy_above_hull_meV_per_atom": 0, "magnetic_order": "none"}, "notes_on_the_results": {"notes": ["The cheapest pair is Ge1–Ru2 (2.44 Å), whose exchange takes 4.56 eV.", "The mean distance to the atoms that were nearest to each site goes from 2.51 to 2.90 Å with Ru on Ge1's site (3 Ru and 1 Ge, which end at 2.37 to 3.33 Å) and from 2.45 to 2.63 Å with Ge on Ru2's site (1 Ru and 5 Ge, which end at 2.35 to 3.28 Å). The distances that shorten by 0.4 Å or more, to under 3.6 Å, are 2 Ge–Ru from 2.98 to 2.43 Å, 3 Ge–Ru from 3.16 to 2.72 Å, 1 Ru–Ru from 4.03 to 3.12 Å, 1 Ge–Ru from 3.74 to 3.22 Å and 1 Ge–Ge from 4.05 to 3.47 Å. Besides, 1 Ge and 1 Ru move by 0.7 to 0.9 Å.", "The crystal's gap in r²SCAN is 0.53 eV, and the swap leaves no level deep in it, and no free electrons or holes.", "A learned potential (PET-OMat) gave DFT its first guesses, and found no other low minimum by pushing the atoms around this pair, leaving aside any in which it goes back. Also relaxed: Ge2–Ru2 (2.40 Å), 0.24 eV higher; Ge3–Ru1 (2.43 Å), 0.60 eV higher; Ge3–Ru3 (2.60 Å), 0.60 eV higher; Ge3–Ru3 (2.64 Å), 0.79 eV higher; Ge3–Ru3 (2.42 Å), 0.82 eV higher; Ge1–Ru1 (2.46 Å), 0.82 eV higher; Ge3–Ru1 (2.79 Å), 1.00 eV higher; Ge1–Ru1 (2.81 Å), 1.02 eV higher; Ge2–Ru3 (2.51 Å), 1.15 eV higher; Ge1–Ru3 (2.56 Å), 1.42 eV higher; Ge2–Ru2 (2.53 Å), 1.49 eV higher. Further pairs were relaxed only with that potential, which puts Ge3–Ru2 (4.05 Å), Ge3–Ru2 (4.20 Å), Ge3–Ru2 (3.99 Å) and Ge2–Ru1 (3.74 Å) higher, though it can misrank them."]}, "run_times": {"this_property": ["The learned potential PET-OMat, relaxations of a supercell with an antisite pair (80 atoms, 16 defect positions): 89 s on 16 vCPUs (AMD EPYC).", "r²SCAN relaxation in a fixed cell, 13 runs (80 atoms, 8 k-points): from 76 s (5 steps) to 3.9 min (17 steps) on 16 vCPUs, summing to 32 min.", "r²SCAN single point, 24 runs (80 atoms): from 1.8 min to 7.0 min (both of those: 8 k-points, spin-polarised) on 16 vCPUs (AMD EPYC), summing to 67 min.", "r²SCAN single point (40 atoms, 16 k-points): 48 s on 4 vCPUs (AMD EPYC).", "Together these used 27 vCPU-hours.", "Its runs, timed or not, include those on the perfect crystal."]}}